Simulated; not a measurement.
{"formula": "LaCu0.5Rh1.5Si2", "space_group": "I4/mmm", "property": "random alloy", "of": {"alloy": "La(Cu1-xRhx)2Si2", "x": 0.75}, "method": {"name": "r²SCAN on a special quasirandom cell of 60 atoms, at 0 K and without the entropy of mixing", "program": "The DFT code, and icet 4.0 for the arrangement", "known_error": "We have no test on such alloys, and in our tests on eight alloys of two metals, the mixing energy missed the measured or fitted one by 17 meV per atom on average, and by 48 in Cu–Au."}, "notes": ["Neither end member was found to have moments, and the cell was calculated without spin.", "The distances are means over each shared site's 4 nearest atoms.", "The formation energy is relative to double hcp La, fcc Cu, fcc Rh and diamond Si."], "structure": {"cell": {"a": 4.166, "c": 10.081}, "sites": [["La", "2a", 0, 0, 0], [{"Cu": 0.25, "Rh": 0.75}, "4d", 0, 0.5, 0.25], ["Si", "4e", 0, 0, 0.3714]], "relaxed_in": "r²SCAN", "starting_structure": "one between the relaxed LaCu2Si2 and LaRh2Si2, both begun in the structure of LaCu2Si2, which is a calculated one from the Materials Project"}, "values": {"mixing_energy_meV_per_atom": 34.9, "interaction_parameter_eV_per_shared_site": 0.465, "formation_energy_eV_per_atom": -0.966, "density_g_per_cm3": 7.24, "volume_Å3_per_atom": 17.49, "volume_above_vegards_law_percent": 0.1, "mean_nearest_neighbour_distances_Å": {"Cu–Si": 2.42, "Rh–Si": 2.42}}, "ground_state": {"method": "r²SCAN", "program": "dft", "energy_above_hull_meV_per_atom": 35}, "notes_on_the_results": {"notes": ["The mixing energy takes the end members on the cell's own k-points, and would be 34.8 meV per atom with them on their usual meshes. In our tests on small cells of metals, the k-points left errors of up to 4 meV per atom in the mixing energy.", "The structure is the supercell's average, in LaCu2Si2's symmetry, and the atoms lie up to 0.08 Å from its sites. A learned potential took the relaxation's first steps, and DFT finished it."]}, "run_times": {"this_property": ["The learned potential PET-MAD, first guess at the structure, which DFT may not use, 2 runs (5 atoms): 11 s each on 4 vCPUs (AMD EPYC).", "r²SCAN single point, 5 runs (5 atoms): from 4 s (400 k-points, light settings) to 6 s (1,125 k-points) on 4 vCPUs (AMD EPYC), summing to 25 s.", "r²SCAN relaxation (5 atoms, 512 k-points, 5 steps): 9 s on 4 vCPUs (AMD EPYC).", "r²SCAN single point with band energies (5 atoms, 512 k-points, bands at 284 k-points): 11 s on 4 vCPUs (AMD EPYC).", "r²SCAN single point, 12 runs: from 6 s (5 atoms, 392 k-points, light settings) to 34 s (5 atoms, 1,500 k-points) on 4 vCPUs (Intel Xeon), summing to 3.4 min.", "r²SCAN single point, 2 runs: 15 s (10 atoms, 288 k-points, spin-polarised, light settings) and 7.6 min (60 atoms, 5×5×5 k-mesh) on 16 vCPUs (Intel Xeon).", "r²SCAN relaxation (5 atoms, 512 k-points, 6 steps): 15 s on 4 vCPUs (Intel Xeon).", "r²SCAN relaxation (60 atoms, 48 k-points, 5 steps): 4.6 min on 16 vCPUs (Intel Xeon).", "r²SCAN single point with band energies (5 atoms, 512 k-points, bands at 210 k-points): 14 s on 4 vCPUs (Intel Xeon).", "The learned potential PET-MAD, relaxations of the shaken end members, with the choice of their supercell (60 atoms): 25 s on 4 vCPUs (Intel Xeon).", "icet and the learned potential PET-MAD, search for a special quasirandom structure, and its relaxation to start DFT from (60 atoms): 25 s on 4 vCPUs (Intel Xeon).", "Together these used 3.7 vCPU-hours.", "Its runs, timed or not, include those on its pure end members."]}}